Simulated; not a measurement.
{"formula": "Na2N2O3·H2O", "space_group": "Pbcm", "property": "elastic stiffness", "method": {"name": "r²SCAN, from the stresses under strains of about 1% with the atoms relaxed, at 0 K", "program": "dft", "known_error": "In our tests of r²SCAN on semiconductors and insulators without moments, the bulk modulus was typically 6% from the measured one (167 crystals), and the shear modulus 4%, mostly too high (57)."}, "notes": ["The constants are the independent ones, in Voigt's notation, with x along a and y in the plane of a and b.", "The first three moduli are a polycrystal's, as Hill's means of Reuss's and Voigt's bounds, and they give the sound speeds and the Debye temperature. The hydrostatic bulk modulus is a single crystal's, in the limit of zero pressure. The minimum conductivity is Cahill's estimate of what vibrations alone would carry in the same solid fully disordered, at high temperature, and isn't the crystal's.", "An elastically stable crystal can still have unstable vibrations.", "The remaining notes are on the crystal's structure and ground state.", "The gap in r²SCAN is typically 20 to 30% too narrow, by our tests."], "caution": "Some of these results are doubtful; see the notes after them.", "structure": {"cell": {"a": 6.312, "b": 9.654, "c": 6.644}, "sites": [["Na", "4a", 0, 0, 0], ["Na", "4c", 0.3311, 0.25, 0], ["N", "4d", 0.3861, 0.5244, 0.25], ["N", "4d", 0.4266, 0.973, 0.25], ["H", "8e", 0.1765, 0.7229, 0.6052], ["O", "4c", 0.9241, 0.25, 0], ["O", "4d", 0.2353, 0.4275, 0.25], ["O", "4d", 0.2641, 0.0574, 0.25], ["O", "4d", 0.3924, 0.8392, 0.25]], "relaxed_in": "r²SCAN", "starting_structure": "a measured one from the Crystallography Open Database"}, "values": {"bulk_modulus_GPa": 41.0, "shear_modulus_GPa": 13.7, "young_modulus_GPa": 37.0, "poisson_ratio": 0.35, "elastically_stable": true, "elastic_constants_GPa": {"C11": 92.9, "C12": 31.6, "C13": 27.9, "C22": 69.4, "C23": 15.5, "C33": 67.3, "C44": 11.7, "C55": 3.5, "C66": 20.4}, "density_g_per_cm3": 2.3, "hydrostatic_bulk_modulus_GPa": 39.9, "bulk_modulus_bounds_GPa": [39.9, 42.2], "shear_modulus_bounds_GPa": [10.0, 17.4], "universal_anisotropy_index": 3.8, "bulk_over_shear_modulus": 3.0, "young_moduli_along_x_y_z_GPa": [71.7, 58.0, 58.3], "linear_compressibilities_along_x_y_z_per_TPa": [4.06, 10.1, 10.8], "longitudinal_sound_speed_km_per_s": 5.08, "transverse_sound_speed_km_per_s": 2.44, "mean_sound_speed_km_per_s": 2.75, "debye_temperature_K": 378, "minimum_lattice_thermal_conductivity_W_per_m_K": 1.2}, "ground_state": {"method": "r²SCAN", "program": "dft", "energy_above_hull_meV_per_atom": 152, "magnetic_order": "none"}, "notes_on_the_results": {"notes": ["The crystal is so anisotropic that its polycrystal's shear modulus, and what follows from that, is only a rough guide."]}, "run_times": {"this_property": ["r²SCAN relaxation in a fixed cell for the elastic constants, 7 runs (40 atoms, 75 k-points): from 30 s (5 steps) to 81 s (9 steps) on 16 vCPUs (Intel Xeon), summing to 7.4 min."]}}